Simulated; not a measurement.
{"formula": "BiCuPdSe3", "space_group": "P2_12_12_1", "property": "point defect", "of": {"defect": "interstitial H"}, "method": {"name": "HSE06 supercell at one k-point, with the atoms held where r²SCAN left them after a search in PBEsol, and corrected for its size", "program": "VASP 6.6.1, with our DFT code for the band gap and the permittivities, and pydefect 0.10.1 for the correction", "known_error": "Hydrogen's levels were 0.09 eV from measured ones on average in eight semiconductors."}, "notes": ["This method can miss carriers that trap themselves on low-spin Co in its oxides, so it may miss one on Pd here, and a shallow level may in truth be deep.", "Only its likeliest places were calculated, so a lower one may have been missed. Only the nearest neighbours are listed, so longer bonds may be left out.", "A shallow level's depth isn't the hybrid's own, since the model takes its mass and permittivity from the study in r²SCAN.", "The remaining notes are on the crystal's structure and ground state.", "r²SCAN puts Cu's and Ag's filled d levels too high, so such a compound's gap is typically 0.6 to 1.1 eV too narrow, and can close."], "caution": "Some of these results are doubtful; see the notes after them.", "values": {"host_band_gap_eV": 1.0, "stable_charges": [1, 0], "transition_levels": [{"charges": "+1/0", "above_valence_band_eV": 1.0, "below_conduction_band_eV": 0.0, "kind": "shallow donor"}]}, "structure": {"cell": {"a": 5.125, "b": 8.054, "c": 13.437}, "sites": [["Bi", "4a", 0.0879, 0.1216, 0.1326], ["Cu", "4a", 0.0301, 0.1147, 0.4393], ["Pd", "4a", 0.0068, 0.6342, 0.7503], ["Se", "4a", 0.2284, 0.1331, 0.9124], ["Se", "4a", 0.2331, 0.6331, 0.9142], ["Se", "4a", 0.2463, 0.3822, 0.7026]], "relaxed_in": "r²SCAN", "starting_structure": "a measured one from the Crystallography Open Database"}, "ground_state": {"method": "r²SCAN", "program": "our DFT code", "energy_above_hull_meV_per_atom": 0, "magnetic_order": "none"}, "notes_on_the_results": {"notes": ["Charges from +1 to −1 were calculated, in a supercell of 48 atoms whose images lie 9.5 Å apart. There, at one mean-value k-point, away from Γ, VASP relaxed twelve defect structures with PBEsol, and then, with r²SCAN, the best at each charge that the defect held. A relaxation stops, often at its first step in the second functional, once it is predicted to gain under 4 meV more in the first or 8 meV in the second, and that gain is counted. One that runs out of steps may have up to 50 meV left. The size correction (after Kumagai and Oba) uses a static permittivity of 29 to 35 by axis, from our DFT code's perturbation theory with r²SCAN. That functional gives this crystal a direct gap of only 0.53 eV, so the permittivity is a rough one, from a coarse k-mesh that avoids the points of high symmetry.", "VASP then ran HSE06 on three of the defect's structures and on the perfect cell, with the atoms held. Those are the states that were stable in r²SCAN or might become so, and the hybrid hasn't tested any other charge. The valence-band top is the perfect cell's highest level, moved by r²SCAN's step from its k-point to the true top, and the gap of 1.0 eV is HSE06's by our DFT code. These values leave out spin–orbit coupling, which narrows the ground state's gap by 0.09 eV.", "As the Fermi level rises through the gap, the defect's charge goes from +1 to 0. (+1/0) is shallow: no deeper state of its electron was found, and a hydrogen-like model with a calculated band mass of 0.39 free-electron masses binds it by under 0.01 eV. No negative state was found to be stable in the gap (though the crossing (+1/−1) lies only 0.07 eV inside the conduction band).", "Counting from the valence-band top, the study from r²SCAN's energies, in the same gap, has (+1/−1) at 0.93 eV.", "At a charge of +1, it has 1 Se at 1.51 Å and 1 Cu at 1.81 Å.", "The remaining notes are on the crystal's structure and ground state.", "The ground state's band edges weren't searched for again with spin–orbit coupling, so its gap with that may be too wide."]}, "run_times": {"this_property": ["Our DFT code, HSE06 single point with band energies (24 atoms, 30 k-points, bands at 9 k-points): 12 min on 32 vCPUs (AMD EPYC).", "Our DFT code, r²SCAN single point with band energies (24 atoms, 54 k-points, bands at 4 k-points): 23 s on 16 vCPUs (AMD EPYC).", "Our DFT code, r²SCAN DFPT permittivity and Born charges with their ground state (24 atoms, 30 k-points): 36 min on 16 vCPUs (AMD EPYC).", "Our DFT code, r²SCAN DFPT Γ-point phonons with their ground state (24 atoms, 30 k-points): 6.2 h on 16 vCPUs (AMD EPYC).", "pydefect, finite-size charge corrections, 14 runs: 2 to 3 s each on 4 vCPUs (AMD EPYC), summing to 29 s.", "Its runs, timed or not, include those on the perfect crystal, and the semilocal search for the defect's structures."]}}